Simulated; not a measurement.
{"film": "amorphous In–Ga oxide (In:Ga = 1:2)", "defect": "one added H", "series": "Added H atoms in amorphous In–Ga oxide (In:Ga = 1:2), from site to site", "method": "Plane-wave PAW DFT in our DFT code, at the one k-point (¼, ¼, ¼) and at the film's own fixed lattice. r²SCAN found the structures, with the middle of a smooth cutoff at 330 eV in the searches and then at 540 eV. HSE06, DD-PBE0 and HISS are single points at those structures, at 510 eV. DD-PBE0 has 1/ε∞ = 0.284 of exact exchange, by the film's calculated ε∞, and HISS is a double range-separated hybrid. An even number of electrons was relaxed without spin, and then tested for a lower magnetic state in r²SCAN, but in the hybrids only at saddles with a narrow gap. \"HSE06, relaxed\" is no single point, but has each structure converged again in HSE06. At each charge DFT relaxed starting structures about the site, and for a full shell that stayed there a learned potential proposed more. The lowest form at the site was taken, which needn't be the lowest in the cell. Where hops were searched, it then settled, step by step, into any lower minimum that it reaches with its electrons kept, either over less than 0.2 eV or, if that minimum is no hop away, by a way no higher than its lowest hop. Values are for the settled form unless they say otherwise. H was searched throughout one sphere, of radius 3.5 Å about an O, so its forms lie at different places. At +1 it's a hydroxyl. At −1 it was searched as H⁻ on metal, and separately as a hydroxyl beside two electrons that metals trap within 4.2 Å of the H, and a level takes the lower of those in each method unless it says otherwise. That second search mostly began by drawing two metals together as the O between them made way. It had no learned potential, hops or settling, so how fast its form arises is unknown, and charge 0 wasn't started from it. A formation energy has the Fermi level at the conduction edge, counts O from ½O₂ and H from ½H₂ at rest, and has Kumagai and Oba's correction for a charge's images. A level (q/q′) is the Fermi level at which those charges tie. Levels are counted from the same method's conduction edge in the perfect cell, with its atoms at rest, so a negative one is in the gap and a positive one in the band. That edge is at Γ, from a 2×2×2 mesh. Electrons that spread over more than a quarter of the atoms are the band's, and give no value. Atoms' shares and charges, lengths and harmonic wavenumbers are r²SCAN's. A free energy adds the ideal gas and three modes for each atom that comes or goes, and no other change in the film's vibrations or edges. To see whether the glass itself had relaxed, each full shell's form was undone, with any missing O put back in the best of up to 25 holes. A form one hop away wasn't, and may include such a gain. It's the end of one of the lowest few hops, and others may end lower. In, Ga and Zn count as bonded to O within 2.65, 2.35 and 2.5 Å, and to H within 2.45, 2.2 and 2.25. A bond to O is broken or made if it passes that by 0.15 Å on both sides. Coordinates are in Å from the O, the vacant site, the H or the middle of two H.", "film's_making": "The film is modelled by 8 cubic, periodic and stoichiometric cells of 180 atoms, with no surface and no hydrogen of their own. A learned potential cooled each from a melt, at 10 K/ps from 1,900 to 700 K, at no pressure. r²SCAN relaxed the cells to zero pressure, though a cube keeps a shear stress of about 1 GPa, and aged them: it put a vacancy (neutral, and +2) or a proton at each O, or a hydride beside each metal atom, relaxed, undid that and relaxed again, and kept any form that was over 0.04 eV lower with no O–O or metal–metal bond. A wider search can still find lower ones. A sputtered or ALD film isn't made so, and its structure may differ.", "known_errors": "At 34 sites r²SCAN's search was repeated with twice the effort and another seed. Of their 60 forms, 49 kept their energy within 0.05 eV. Seven came out lower, by up to 0.4 eV (about 30% of r²SCAN's gap), and four higher, by up to 0.75. Forms in five compositions were relaxed again in cells eight times as large, in r²SCAN at the lower cutoff and with no new search. Some bare vacancies then gave their electrons to the band, and fell by 0.4 to 1.5 eV (30% of r²SCAN's gap or more), so the small cell can hold forms that a film wouldn't. They were all three neutral ones whose filled level lay within 0.3 eV of the conduction edge, three of 13 from there to 0.7, and seven of nine at +1 within 0.6, but none of 13 deeper forms. With electrons kept at the defect, 39 levels moved by 0.05 eV (root mean square; 4% of that gap), and 81 formation energies by 0.06, but 20 others, in which more than five atoms move over 0.5 Å, by 0.18 (15%). At the same structures, 16 r²SCAN levels differed in VASP by 0.04 eV, and 40 formation energies by 0.07 (root mean squares; 3 and 5% of the gap). From each method's conduction edge, 29 levels lay on average 0.57 eV higher in r²SCAN than in the RPA with G₀W₀'s edge, and 0.40 higher in HSE06 (19 and 14% of G₀W₀'s gap). DD-PBE0's and HISS's differed from the RPA's by 2 and 5% of it (root mean squares), though their gaps are 17% wider. Those tests were made before the hydroxyl was searched at −1. With about twice the starts its energy stayed within 0.05 eV at 17 of 24 sites, fell at six, by up to 0.3 eV (about 25% of r²SCAN's gap), and rose at one, by 0.4. A site then also starts from the whole cell's other minima, which lowered about one in eight, by a median of 0.3 eV and up to 1.2. Others may be missed by as much. In cells eight times as large, 20 forms with two electrons trapped beside one H were relaxed again too. Five of the nine whose filled level lay over r²SCAN's conduction edge or within 0.3 eV of it gave them to the band, but none of 11 deeper ones. With their electrons kept, their levels moved by 0.05 eV (root mean square; 3% of r²SCAN's gap). With the hydroxyl, 13 r²SCAN levels differed in VASP by 0.02 eV (2% of the gap), and 11 lay on average 0.57 eV over the RPA's, HSE06's 0.36 over, DD-PBE0's 0.04 under and HISS's 0.06 over (19, 12, 1 and 2% of G₀W₀'s gap). The correction for images puts its whole charge at the H, which by a model of two point charges lowers its level by about 0.02 eV.", "lab_check": "We found no measured thermodynamic level or formation energy of this defect in an amorphous film, so those and their trends with composition are unchecked. r²SCAN and HSE06 make H a shallow donor in crystalline ZnO, In₂O₃ and β-Ga₂O₃, as H or muonium is observed to be, while DD-PBE0 and HISS put its (+1/−1) level 0.3 eV under β-Ga₂O₃'s conduction edge. In dense amorphous InGaZnO₄ each method makes the lowest H⁺ stabler than the lowest H⁻ up to the conduction edge, in all eight cells, and in HSE06 no neutral atom was stable at any of 58 sites, as measured carriers and muons imply. A hydroxyl beside two trapped electrons, which was searched after that check, is stabler than the cell's lowest H⁺ at the edge in one of them in DD-PBE0 and HISS, and in none in r²SCAN or HSE06. With no bar set, H⁻'s filled level there (at the 50 or so sites where it stood out from the valence band) was on average 27% shallower in HSE06 than a measured state that grows with H but may be OH's, and 3 to 6% deeper in HISS and DD-PBE0. Five of hydrogen's harmonic wavenumbers in crystalline ZnO and In₂O₃ were 5.3% from measured ones in r²SCAN (root mean square, with the stretches' anharmonicity taken out), which just misses our bar of 5%. HSE06's gap of amorphous InGaZnO₄ is 21% under measured ones, and DD-PBE0's and HISS's are 8 to 9% over.", "cell": {"atoms": "In24 Ga48 O108", "side_Å": 13.1, "film's_density_g/cm³": 5.82}, "site": "cell 4, site 120, an O that was chosen at random, apart from its cell's others", "cell's_gap_eV": {"r²SCAN": 1.86, "HSE06": 2.96, "DD-PBE0": 4.0, "HISS": 3.95, "HSE06, relaxed": 3.01}, "calculated_static_permittivity_in_the_correction": 12.8, "charges": [{"charge": "+1", "starting_structures": "59, of which 12 went to another place or bonding", "hydrogen_is": "a hydroxyl", "hydrogen": [{"nearest_O_Å": 0.994, "next_O_Å": 1.68, "between_those_O_Å": 2.64, "nearest_O's_metals": "Ga at 1.86 Å (4 O), Ga at 1.88 Å (5 O)", "Bader_charge_e": 0.66}], "from_the_chosen_site_Å": 3.1, "film's_change": {"furthest_move": "Ga by 1.55 Å", "move_over_0.5_Å": "2 Ga, 5 O and 1 In", "bonds_broken": "1 In–O and 4 Ga–O", "bonds_made": "1 In–O and 5 Ga–O"}, "atoms_within_3.5_Å_xyz": "H 0.00 0.00 0.00; O -0.29 0.95 -0.07; O 0.37 -1.59 -0.40; Ga -1.09 1.59 -1.62; Ga 0.31 2.48 0.83; Ga 1.48 -1.36 -1.91; O -2.14 -0.55 -1.81; Ga 0.72 -2.50 1.23; O 1.35 1.51 2.18; O -0.73 -1.79 2.28; In -1.30 -2.42 -1.53; O 3.06 0.79 -0.18; O 2.49 -1.77 1.27; O 1.84 0.24 -2.79; O -0.40 3.27 -1.07; O -3.35 0.41 0.89", "H's_wavenumbers_cm⁻¹": [3123, 1107, 830], "formation_energy_eV": {"r²SCAN": -1.05, "HSE06": -0.82, "DD-PBE0": -0.38, "HISS": -0.41, "HSE06, relaxed": -0.8}, "of_which_the_images'_correction_in_r²SCAN_eV": 0.11}, {"charge": "0", "searched_without": "any start from the hydroxyl beside trapped electrons, which with one electron may be a form too, and the lowest", "starting_structures": "2, of which 2 gave electrons to the conduction band", "no_form": "r²SCAN found none here, and the hybrids weren't tried."}, {"charge": "−1", "searched_as": "H⁻ on metal", "starting_structures": "45, of which 7 went to another place or bonding and 11 gave electrons to the conduction band", "hydrogen_is": "H on metal", "hydrogen": [{"nearest_O_Å": 2.561, "its_metals": "Ga at 1.54 Å (3 O)", "Bader_charge_e": -0.38}], "from_the_chosen_site_Å": 4.43, "film's_change": {"furthest_move": "O by 0.88 Å", "move_over_0.5_Å": "5 O, 1 Ga and 1 In", "bonds_broken": "3 Ga–O", "bonds_made": "2 Ga–O"}, "atoms_within_3.5_Å_xyz": "H 0.00 0.00 0.00; Ga 0.94 -0.64 1.03; Ga -1.10 -1.07 -2.03; O -0.76 -2.35 -0.69; O -1.76 1.26 1.42; O 2.58 0.18 0.57; O -2.42 -0.05 -1.08; O -0.12 0.48 -2.63; O -0.08 -0.50 2.68; Ga -1.90 -0.40 2.30; O 1.44 -2.41 1.27; Ga -2.66 1.65 -0.27; O 2.18 -0.75 -2.19; Ga -0.56 2.23 -2.39; Ga 1.91 1.08 -2.51; O 1.16 2.64 -1.68; Ga -0.59 2.47 2.19", "H's_wavenumbers_cm⁻¹": [2017, 708, 682], "highest_filled_Kohn–Sham_level_with_over_8%_on_H,_where_near_or_over_the_valence_edge_eV": {"r²SCAN": -1.6, "HSE06": -2.56, "DD-PBE0": -3.57, "HISS": -3.44, "HSE06, relaxed": -2.62}, "formation_energy_eV": {"r²SCAN": 1.26, "HSE06": 1.16, "DD-PBE0": 0.71, "HISS": 0.8, "HSE06, relaxed": 1.09}, "of_which_the_images'_correction_in_r²SCAN_eV": 0.11}, {"charge": "−1", "searched_as": "a hydroxyl beside two trapped electrons", "starting_structures": "94, of which 1 trapped their charge elsewhere in the film, 38 gave electrons to the conduction band and 24 went to another place or bonding", "hydrogen_is": "a hydroxyl", "hydrogen": [{"nearest_O_Å": 0.978, "next_O_Å": 2.08, "between_those_O_Å": 3.01, "nearest_O's_metals": "Ga at 1.96 Å (5 O), In at 2.17 Å (4 O)", "Bader_charge_e": 0.61}], "trapped_electrons": {"of_the_highest_filled_level": "In with 4 O has 30% (and gains 0.78 e), In with 4 O has 13% (and gains 0.30 e)", "closest_of_those_metals": "In–In at 3.06 Å, against 3.82 in the perfect film"}, "from_the_chosen_site_Å": 3.47, "film's_change": {"furthest_move": "O by 1.19 Å", "move_over_0.5_Å": "3 O and 1 In", "bonds_broken": "1 In–O and 1 Ga–O", "bonds_made": "1 Ga–O"}, "atoms_within_3.5_Å_xyz": "H 0.00 0.00 0.00; O -0.20 -0.64 0.71; O -0.35 1.64 -1.23; O 0.58 -1.55 -1.54; Ga 0.94 -2.15 0.19; O 1.33 2.05 1.16; In -2.28 -0.96 1.23; Ga -2.24 1.16 -1.36; O 2.63 -1.35 0.25; O -2.95 0.87 0.30; Ga 0.29 3.08 -0.19; O -2.04 -0.18 -2.58; Ga 1.11 1.39 2.85; In -1.27 -2.04 -2.41; O 1.57 -0.36 3.01; O -2.52 -2.31 -0.45; O 3.06 1.22 -1.16", "H's_wavenumbers_cm⁻¹": [3524, 1033, 684], "trapped_electrons'_Kohn–Sham_level_eV": {"r²SCAN": -0.59, "HSE06": -1.15, "DD-PBE0": -2.05, "HISS": -1.63, "HSE06, relaxed": -1.22}, "formation_energy_eV": {"r²SCAN": 1.07, "HSE06": 0.85, "DD-PBE0": 0.45, "HISS": 0.67, "HSE06, relaxed": 0.82}, "of_which_the_images'_correction_in_r²SCAN_eV": 0.05, "to_add_for_a_free_energy_eV": {"for its H, against 0.05 bar of H₂": {"100 °C": 0.44}}, "relaxed_at_+1,_in_r²SCAN_at_the_lower_cutoff": {"over_the_form_given_at_+1_eV": 0.71, "film's_furthest_atom_from_its_first_place_Å": 0.31}}], "level_(+1/−1)_from_the_conduction_edge_eV": {"r²SCAN": 1.06, "HSE06": 0.84, "DD-PBE0": 0.42, "HISS": 0.54, "HSE06, relaxed": 0.81}, "that_level_with_each_form_at_−1_eV": {"searched as H⁻ on metal": {"r²SCAN": 1.16, "HSE06": 0.99, "DD-PBE0": 0.55, "HISS": 0.6, "HSE06, relaxed": 0.94}, "searched as a hydroxyl beside two trapped electrons": {"r²SCAN": 1.06, "HSE06": 0.84, "DD-PBE0": 0.42, "HISS": 0.54, "HSE06, relaxed": 0.81}}, "stable_charge_at_the_conduction_edge,_before_any_hop": {"r²SCAN": "+1", "HSE06": "+1", "DD-PBE0": "+1", "HISS": "+1", "HSE06, relaxed": "+1"}, "those_methods_agree_on_it": true, "notes": ["At charge +1, it settled further once its search was pooled with another in this cell.", "At charge +1, the film doesn't go back once the defect is undone, but in r²SCAN stays 0.23 eV over where it began.", "In the first form at −1, it settled outside the places or the bonding that were searched, and the values are for where it went."], "note_on_the_runs": "A run of rough relaxations has up to four, with the time of all and the steps of the longest.", "run_times": ["rough r²SCAN relaxations of a search, in our DFT code, 29 runs (180 to 181 atoms): 42 to 546 s each on 8 vCPUs (AMD EPYC, Intel Xeon).", "relaxations with a learned potential, and not DFT, 2 runs (181 atoms): 8 to 9 s each on one shared H100.", "rough r²SCAN relaxations of a search, in our DFT code, 31 runs (180 to 181 atoms): 106 to 4,096 s each on 4 vCPUs (AMD EPYC, Intel Xeon).", "r²SCAN relaxation and single point, in our DFT code, 4 runs (180 to 181 atoms): 362 to 780 s each on 8 vCPUs (AMD EPYC 9755, Intel Xeon).", "single points in HSE06, DD-PBE0, HISS, with the search for lower states, in our DFT code, 3 runs (181 atoms): 39 to 54 s each on one H100.", "HSE06 relaxation and single point, in our DFT code, 3 runs (181 atoms): 23 to 45 s each on one H100.", "r²SCAN force constants by finite differences, in our DFT code, 3 runs (181 atoms): 520 to 714 s each on 8 vCPUs (AMD EPYC 9755, Intel Xeon).", "the molecule H₂ in each method, in our DFT code (2 atoms): 43 s on one H200.", "rough r²SCAN relaxations of a search, in our DFT code (180 atoms): 8 s on one H200.", "r²SCAN relaxation and single point, in our DFT code (180 atoms): 12 s on one H200.", "single points in HSE06, DD-PBE0, HISS, with the search for lower states, in our DFT code (180 atoms): 38 s on one H200.", "HSE06 relaxation and single point, in our DFT code (180 atoms): 19 s on one H200.", "single points in r²SCAN, HSE06, DD-PBE0, HISS, with the search for lower states, in our DFT code (180 atoms): 125 s on one H200.", "single points in HSE06, with the search for lower states, in our DFT code (180 atoms): 38 s on one H200."]}